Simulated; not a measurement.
{"formula": "Cu3Al", "space_group": "Fm-3m", "property": "dilute substitutional solute", "of": {"solute": "Ag"}, "method": {"name": "r²SCAN supercell, relaxed in a fixed cell and corrected for its strain", "program": "dft", "known_error": "In pure non-magnetic metals, plain r²SCAN missed 22 measured heats of solution by 0.13 eV on average and up to 0.5, 32 changes of volume by 0.6 Å³ and up to 3.8, with transition metals' the worst, and 18 bindings with a vacancy by 0.07 eV and up to 0.2, and all three heats at saturation were 0.3 to 0.7 eV too high; no compound was checked."}, "notes": ["One atom of Ag took the place of one of Cu or Al in a supercell of 64 atoms that repeats every 10.0 Å, and the atoms were relaxed in the fixed cell. Each of three unlike sites was calculated.", "No site between the atoms was calculated. Each relaxation kept its starting symmetry, so a lower form with less would have been missed. Zero-point motion and the entropy of vibrations are left out.", "An element's sites are numbered in the order in which the structure lists them.", "The remaining notes are on the crystal's structure and ground state.", "A real form can lie above another if it is made at high pressure or temperature. DFT can also misrank two forms, as r²SCAN puts rutile above anatase, and hcp Co above bcc."], "values": {"replaces": "Cu", "site": ["Cu", "4a", 0, 0, 0], "heat_of_solution_from_its_element_eV": 0.56, "chemical_potential_of_the_replaced_atom_for_that_heat_from_its_element_eV": -0.06, "heat_of_solution_at_saturation_eV": 0.56, "change_of_volume_Å3_per_solute_atom": 6.5}, "structure": {"cell": {"a": 5.782}, "sites": [["Cu", "4a", 0, 0, 0], ["Cu", "8c", 0.25, 0.25, 0.25], ["Al", "4b", 0.5, 0.5, 0.5]], "relaxed_in": "r²SCAN", "starting_structure": "a calculated one from the Materials Project"}, "ground_state": {"method": "r²SCAN", "program": "dft", "energy_above_hull_meV_per_atom": 17, "magnetic_order": "none"}, "notes_on_the_results": {"notes": ["Its heat of solution on Cu1 is 0.56 eV, counted from fcc Ag (space group Fm-3m). That is for the growth of the host that favours the solute most, with a chemical potential, counted from the element at 0 K, of −0.06 eV for Cu, in equilibrium with solid Cu₉Al₄ from the Materials Project. It would be 0.57 eV on Cu2 and 0.75 eV on Al, in the growth that favours each. None of the compounds of Ag that were calculated would form first in that growth, so the heat at saturation is the same. The higher that is, the less dissolves.", "Relaxing moves the nearest atoms: 8 Cu by 0.08 Å outwards on average; 6 Al by 0.01 Å outwards on average. By the cell's stress and the host's bulk modulus, each atom of Ag would swell the crystal by 6.5 Å³, or 54% of a mean atom's volume. For the fixed cell's strain, 0.02 eV has been taken off its energy there. The Ag has next to no moment.", "The remaining notes are on the crystal's structure and ground state.", "The crystal lies 17 meV per atom above another structure of this formula, one from the Materials Project in space group Pmmn."]}, "run_times": {"this_property": ["Choice of a supercell: 2 s on 16 vCPUs (Intel Xeon).", "r²SCAN single point, 3 runs (4 atoms, 3,456 k-points): 6 to 9 s each on 4 vCPUs (Intel Xeon), summing to 22 s.", "r²SCAN single point, 6 runs (64 atoms): from 25 s (3×3×3 k-mesh, spin-polarised) to 81 s (6×6×6 k-mesh) on 16 vCPUs (AMD EPYC), summing to 4.7 min.", "r²SCAN relaxation in a fixed cell, 6 runs (64 atoms, 3×3×3 k-mesh): from 20 s to 42 s (both of those: 4 steps) on 16 vCPUs (AMD EPYC), summing to 2.8 min.", "Together these used 2.0 vCPU-hours.", "Its runs, timed or not, include those on the perfect crystal, but not any shared ones behind its elements' energies and its competing phases."]}}